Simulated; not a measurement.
{"formula": "TlCuAsO4", "space_group": "C2/c", "property": "dielectric response", "method": {"name": "r²SCAN finite displacements for the vibrations and the Born charges, by forces and Berry phases, and HSE06 perturbation theory for the electronic permittivity, at 0 K, in its magnetic order", "program": "dft", "known_error": "In our tests of this method on magnetic insulators in which HSE06 gave a value, most of them with a U, the electronic permittivity was typically 5% from the measured one (12 crystals, whose mean errors reached 10%), and the static one typically 7% (15, many measured at room temperature, whose mean errors reached 21%)."}, "notes": ["Perturbation theory here doesn't take r²SCAN with spin, so the electronic permittivity is HSE06's, on the same structure.", "The indices and the reflectance, at normal incidence, hold well below the gap and above the vibrations, and the polarisability is by Clausius and Mossotti's relation. A single permittivity is a mean over directions, and the single index and the reflectance follow from the mean electronic permittivity. The principal indices are listed lowest first, and the birefringence is their spread.", "Tensors have x along a and y in the plane of a and b, and a Born tensor is that of the atom at its site's listed position, with a row for each direction of the field. An element's sites are numbered in the structure's order.", "The listed frequencies are harmonic, at Γ and transverse, with each degenerate set given once. Stability away from Γ wasn't calculated.", "The values leave out spin–orbit coupling.", "The remaining notes are on the crystal's structure and ground state.", "r²SCAN can choose the wrong magnetic order, or give one to a crystal that really has none."], "caution": "The crystal's structure or ground state is in some doubt; see the notes after the results.", "values": {"static_permittivity": 9.12, "electronic_permittivity": 3.61, "ionic_permittivity": 5.51, "refractive_index": 1.9, "principal_refractive_indices": [1.829, 1.907, 1.96], "birefringence": 0.13, "reflectance_below_the_gap": 0.096, "electronic_polarisability_Å3_per_formula_unit": 12.5, "static_permittivity_tensor": [[8.17, 0, 0.19], [0, 9.58, 0], [0.19, 0, 9.61]], "electronic_permittivity_tensor": [[3.48, 0, 0.22], [0, 3.64, 0], [0.22, 0, 3.71]], "born_charges_e": [{"site": "Tl", "mean": 1.79, "tensor": [[1.86, 0, -0.04], [0.06, 1.56, -0.07], [0.08, -0.08, 1.94]]}, {"site": "Cu", "mean": 1.79, "tensor": [[1.45, -0.84, 0.52], [-0.82, 2.01, 0], [0.39, 0.16, 1.91]]}, {"site": "As", "mean": 3.65, "tensor": [[3.68, 0.05, 0.02], [-0.11, 3.63, -0.16], [0.33, 0.17, 3.63]]}, {"site": "O1", "mean": -1.72, "tensor": [[-1.67, 0.57, -0.36], [0.55, -1.91, 0.19], [-0.34, 0.26, -1.59]]}, {"site": "O2", "mean": -1.82, "tensor": [[-1.61, 0.51, -0.44], [0.54, -2.09, 0.07], [-0.45, -0.01, -1.74]]}, {"site": "O3", "mean": -1.95, "tensor": [[-2.1, 0.03, -0.37], [0.04, -1.26, 0.28], [-0.43, 0.21, -2.49]]}, {"site": "O4", "mean": -1.73, "tensor": [[-1.6, 0, 0.66], [0, -1.94, 0.08], [0.42, 0, -1.66]]}], "infrared_active_frequencies_cm-1": [33, 37, 53, 60, 62, 76, 103, 108, 118, 138, 151, 162, 186, 192, 228, 234, 247, 258, 271, 278, 295, 297, 309, 367, 381, 429, 496, 503, 509, 525, 567, 700, 702, 791, 794, 802, 807, 852, 884], "permittivity_that_each_adds": [0.08, 0.04, 1.16, 0.89, 0.04, 1.05, 0.02, 0.0, 0.01, 0.07, 0.04, 0.11, 0.01, 0.02, 0.04, 0.09, 0.18, 0.08, 0.44, 0.02, 0.0, 0.0, 0.03, 0.0, 0.19, 0.0, 0.0, 0.04, 0.22, 0.0, 0.19, 0.13, 0.0, 0.08, 0.08, 0.03, 0.02, 0.1, 0.0], "other_optical_frequencies_cm-1": [22, 24, 39, 40, 46, 57, 58, 62, 86, 103, 108, 116, 139, 157, 162, 188, 192, 226, 232, 243, 259, 270, 281, 294, 298, 311, 365, 380, 428, 496, 503, 525, 542, 567, 702, 708, 791, 800, 802, 810, 878, 878], "highest_polar_longitudinal_frequency_cm-1": 900}, "structure": {"cell": {"a": 6.904, "b": 7.112, "c": 18.327, "beta": 93.1}, "sites": [["Tl", "8f", -0.0004, 0.2029, 0.0624], ["Cu", "8f", 0.249, 0.0768, 0.7496], ["As", "8f", 0.0227, 0.3266, 0.8543], ["O", "8f", 0.1087, 0.1271, 0.6592], ["O", "8f", 0.1088, 0.473, 0.1602], ["O", "8f", 0.131, 0.3323, 0.9374], ["O", "8f", 0.1949, 0.3266, 0.7881]], "relaxed_in": "r²SCAN", "starting_structure": "a calculated one from the Materials Project"}, "ground_state": {"method": "r²SCAN", "program": "dft", "energy_above_hull_meV_per_atom": 0, "magnetic_order": "antiferromagnetic"}, "notes_on_the_results": {"notes": ["Of the 5.51 that the ions add to the mean permittivity, 1.16 comes from the vibration at 53 cm⁻¹ (kinetic energy 52% Tl, 17% Cu, 16% As and 15% O), 1.05 from that at 76 cm⁻¹ (48% Tl, 19% O, 18% Cu and 15% As) and 0.89 from that at 60 cm⁻¹ (48% Tl, 20% Cu, 16% As and 16% O). The polar vibrations' mean frequency, weighted by what each adds and taken over inverse squares, is 77 cm⁻¹. That leaves out those under 37 cm⁻¹, which together add only 0.08.", "The lowest optical vibration's kinetic energy is 29% Tl, 26% As, 24% Cu and 22% O, and the highest one's 80% O and 20% As.", "The structure's symmetry forbids piezoelectricity.", "For comparison, the crystal was relaxed again and calculated wholly in PBEsol, with a U of 7 eV on Cu. Its volume there is 0.1% larger. Its gap on the k-mesh is then 1.50 eV. That gives a mean electronic permittivity of 4.43 and a static one of 10.2, with the lowest vibration at 21 cm⁻¹. That relaxation, and any run in PBEsol with phonons or Berry phases, count in this record's times, but not in its values.", "The remaining notes are on the crystal's structure and ground state.", "Without a U, the gap in r²SCAN of a compound with moments on an open d shell can be several times too narrow."]}, "run_times": {"this_property": ["r²SCAN finite-difference Γ-point phonons with their ground state (28 atoms, 32 k-points, spin-polarised): 15 min on 16 vCPUs (AMD EPYC).", "r²SCAN single point with Berry-phase polarisation, 43 runs (28 atoms, 72 k-points, spin-polarised): 34 s to 2.1 min each on 16 vCPUs, summing to 57 min.", "HSE06 single point (28 atoms, 15 k-points, spin-polarised): 2.0 min on 16 vCPUs (Intel Xeon).", "HSE06 DFPT permittivity and Born charges with their ground state (28 atoms, 15 k-points, further k-points of its own for the field's response, spin-polarised): 15 min on 32 vCPUs (Intel Xeon).", "PBEsol+U single point, 2 runs (28 atoms, 24 k-points, spin-polarised): 66 to 70 s each on 4 vCPUs (Intel Xeon).", "PBEsol+U search for the lowest filling of the orbitals (28 atoms, 9 k-points, spin-polarised, light settings): 76 s on 4 vCPUs (Intel Xeon).", "PBEsol+U relaxation, 2 runs (28 atoms, spin-polarised): 40 s (24 k-points, 9 steps) and 41 s (100 k-points, 2 steps) on 16 vCPUs (AMD EPYC).", "PBEsol+U single point with band energies, 3 runs (28 atoms, 100 k-points, spin-polarised): from 42 s (bands at 46 k-points) to 1.8 min (bands at 47 k-points) on 16 vCPUs, summing to 3.7 min.", "PBEsol+U DFPT Γ-point phonons, permittivity and Born charges with their ground state (28 atoms, 32 k-points, further k-points of its own for the field's response, spin-polarised): 9.3 min on 16 vCPUs (Intel Xeon).", "Together these used 32 vCPU-hours."]}}